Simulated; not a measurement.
{"material": "amorphous Al₇₀Mg₃₀ oxide", "family": "silicate glasses and oxynitrides", "design": {"base": "Al", "second": "Mg", "second_percent": 30, "third": null, "third_percent": 0, "fourth": null, "fourth_percent": 0, "nitrogen": 0}, "nominal_atomic_percent": {"Al": 29.79, "Mg": 12.77, "O": 57.45}, "method": "One cell of this glass, which learned potentials quenched from the melt and DFT then relaxed. One cell's values scatter about the glass's. Springs kept the hot anions from pairing. So fast a quench leaves more disorder than a real glass has, and the composition may really crystallise or unmix. VASP then calculated the cells in r²SCAN+rVV10 at one k-point, without spin. A cell counts as relaxed if no force is over 0.15 eV/Å. A learned potential proposes how the ions follow a strain or a field, and directions in which it slides are pinned. That can leave one cell's modulus a fifth too high. The moduli are Voigt's averages, an upper bound. Neighbours are counted within 1.32 times the cation's usual distance to its three nearest anions, and their means are over the cations. The mean bond length averages each kind of bond's median. The formation energy is from the elements' crystals and molecules, whose runs had their own cutoff and k-meshes, with no correction. The electrons' responses are plain r²SCAN's. The spectrum is of independent electrons on a finer mesh, with the empty bands raised by HSE06's shift. Tauc's line is fitted where α is 30,000 to 200,000 per cm, and no gap is given where it ends well below the cells' lowest transitions. The index is at 633 nm, from ε∞ in a finite field, with that spectrum's dispersion.", "check_against_measurements": {"summary": "Against measurements on dense films and bulk glasses of oxides and oxynitrides, this method's mean error, and its root-mean-square error in a change, were: density 1% low and 5% (45 cases); Young's modulus 18% low and 21% (29 cases); index 1% high and 3% (34 cases); dielectric constant κ 3% low and 37% (76 cases); Tauc gap 13% low and 23% (31 cases, and 1 with no value). Over amorphous materials of all sorts, they were 1% high and 2% for 50 bond lengths, and 1% high and 13% for 53 coordination numbers. No formation energy or thermal conductivity was compared.", "properties": {"density": {"bar": "met", "least_change_taken_as_resolved": "12%"}, "Young's modulus": {"bar": "missed, with an error in a change of 21% (23% among films), against a bar of 11% and 64% for predicting no change", "least_change_taken_as_resolved": "26%"}, "refractive index": {"bar": "missed, with an error in a change of 4.1% among films, against a bar of 3.5% and 19% for predicting no change", "least_change_taken_as_resolved": "7%"}, "dielectric constant κ": {"bar": "missed, with an error in a change of 37% (45% among films), against a bar of 15% and 90% for predicting no change", "least_change_taken_as_resolved": "45%"}, "Tauc gap": {"bar": "missed, with an error in a change of 23%, against a bar of 9% and 39% for predicting no change", "least_change_taken_as_resolved": "26%"}, "mean bond length": {"bar": "missed, with an error in a change of 2.7% among films, against a bar of 2% and 22% for predicting no change", "least_change_taken_as_resolved": "4%"}, "mean coordination number": {"bar": "missed, with an error in a change of 13% (15% among films), against a bar of 10% and 69% for predicting no change", "least_change_taken_as_resolved": "17%"}}}, "atoms_in_the_cell": {"Al": 30, "Mg": 12, "O": 57}, "density_g_per_cm3": 3.109, "youngs_modulus_gpa": 150.949, "mean_coordination": 4.476, "mean_bond_length_angstrom": 1.854, "formation_energy_ev_per_atom": -3.166, "bulk_modulus_gpa": 127.405, "shear_modulus_gpa": 57.944, "failures": [], "structure_from_the_learned_potential": {"cubic_cell_side_angstrom": 10.246, "positions_angstrom": {"Al": [[1.06, 5.834, 5.785], [7.807, 3.187, 6.664], [5.502, 0.5, 3.025], [5.988, 4.263, 3.816], [0.79, 3.393, 9.285], [2.258, 5.755, 2.139], [3.585, 4.988, 5.161], [3.111, 0.642, 7.838], [10.1, 1.289, 7.582], [8.309, 3.502, 9.386], [2.181, 0.378, 3.075], [9.134, 7.516, 4.684], [8.698, 4.912, 4.648], [3.246, 3.065, 3.143], [7.274, 10.011, 5.178], [0.671, 8.286, 1.822], [7.265, 5.385, 1.688], [1.009, 9.694, 5.799], [8.887, 5.714, 7.537], [3.832, 0.018, 0.593], [7.954, 2.213, 3.427], [8.251, 9.419, 2.743], [4.945, 1.923, 5.834], [5.64, 2.729, 0.947], [2.962, 7.895, 4.101], [5.989, 9.289, 7.63], [6.857, 7.315, 9.513], [9.917, 3.772, 1.574], [3.897, 7.095, 9.946], [2.593, 3.601, 7.33]], "Mg": [[3.83, 6.954, 7.18], [5.772, 1.853, 8.731], [1.552, 8.921, 8.953], [1.016, 6.16, 9.241], [0.55, 2.755, 4.916], [8.901, 8.768, 7.733], [0.075, 0.529, 0.357], [6.123, 7.18, 5.037], [5.546, 4.706, 8.098], [3.505, 4.146, 0.17], [7.075, 0.231, 0.405], [5.417, 7.917, 2.009]], "O": [[7.488, 9.889, 6.864], [1.94, 7.367, 2.734], [2.225, 4.344, 8.983], [3.84, 0.303, 2.447], [5.232, 0.995, 0.275], [1.259, 2.304, 7.999], [0.086, 2.503, 0.369], [2.14, 9.63, 7.124], [10.194, 5.977, 4.425], [1.275, 9.977, 1.752], [2.688, 7.281, 8.71], [5.072, 3.521, 9.554], [5.253, 5.468, 4.815], [0.674, 7.776, 0.16], [2.656, 6.691, 5.44], [7.51, 4.512, 7.947], [7.296, 3.329, 4.697], [9.344, 3.858, 5.949], [8.294, 7.06, 8.542], [7.226, 2.297, 10.11], [8.305, 0.595, 3.995], [9.78, 4.548, 8.938], [6.823, 6.908, 0.989], [6.135, 2.613, 6.909], [3.416, 2.092, 6.775], [8.772, 10.186, 1.264], [4.54, 3.046, 4.42], [4.631, 7.893, 3.748], [5.668, 0.566, 4.827], [2.102, 9.454, 4.408], [1.924, 2.015, 3.624], [1.836, 4.191, 5.784], [2.659, 0.315, 9.551], [3.808, 2.84, 1.543], [3.918, 4.844, 6.972], [9.955, 8.532, 5.9], [0.222, 1.028, 5.877], [8.686, 2.247, 7.942], [4.213, 8.55, 0.587], [9.437, 3.191, 3.186], [6.46, 1.918, 2.494], [5.37, 8.0, 6.657], [6.491, 9.523, 2.251], [9.558, 8.213, 2.988], [7.599, 5.539, 3.396], [10.099, 10.107, 8.643], [2.89, 4.776, 3.461], [4.863, 0.363, 7.734], [8.161, 6.259, 5.846], [8.434, 4.424, 0.831], [1.019, 4.835, 1.347], [3.496, 5.92, 0.915], [6.698, 9.049, 9.242], [0.368, 6.249, 7.308], [5.313, 6.518, 8.998], [7.546, 8.448, 4.399], [5.906, 4.299, 2.005]]}}, "structure_relaxed_by_dft": {"cubic_cell_side_angstrom": 10.245, "positions_angstrom": {"Al": [[1.058, 5.836, 5.784], [7.818, 3.174, 6.677], [5.489, 0.499, 3.023], [5.993, 4.276, 3.807], [0.79, 3.399, 9.271], [2.254, 5.754, 2.136], [3.586, 4.984, 5.153], [3.114, 0.64, 7.839], [10.109, 1.281, 7.584], [8.318, 3.497, 9.392], [2.173, 0.38, 3.07], [9.124, 7.506, 4.684], [8.687, 4.908, 4.657], [3.244, 3.07, 3.142], [7.258, 10.005, 5.184], [0.66, 8.282, 1.821], [7.276, 5.395, 1.688], [1.012, 9.685, 5.795], [8.888, 5.713, 7.547], [3.836, 0.02, 0.591], [7.948, 2.208, 3.423], [8.243, 9.416, 2.751], [4.948, 1.933, 5.825], [5.639, 2.729, 0.946], [2.952, 7.896, 4.096], [5.987, 9.281, 7.64], [6.867, 7.319, 9.522], [9.914, 3.766, 1.57], [3.905, 7.095, 9.943], [2.6, 3.601, 7.326]], "Mg": [[3.817, 6.959, 7.167], [5.777, 1.848, 8.729], [1.558, 8.912, 8.951], [1.014, 6.164, 9.235], [0.551, 2.745, 4.918], [8.907, 8.76, 7.722], [0.062, 0.526, 0.356], [6.097, 7.193, 5.031], [5.547, 4.713, 8.096], [3.506, 4.147, 0.165], [7.072, 0.231, 0.415], [5.417, 7.92, 2.012]], "O": [[7.483, 9.88, 6.87], [1.931, 7.364, 2.73], [2.225, 4.353, 8.972], [3.829, 0.302, 2.442], [5.236, 0.995, 0.281], [1.268, 2.301, 7.994], [0.062, 2.507, 0.346], [2.148, 9.623, 7.119], [10.185, 5.969, 4.428], [1.256, 9.975, 1.756], [2.694, 7.278, 8.708], [5.062, 3.512, 9.537], [5.248, 5.477, 4.801], [0.675, 7.773, 0.156], [2.651, 6.69, 5.432], [7.514, 4.503, 7.95], [7.296, 3.346, 4.682], [9.344, 3.833, 5.937], [8.297, 7.061, 8.546], [7.227, 2.301, 10.112], [8.287, 0.593, 4.004], [9.779, 4.554, 8.926], [6.833, 6.92, 0.998], [6.15, 2.6, 6.899], [3.432, 2.094, 6.786], [8.765, 10.192, 1.275], [4.529, 3.061, 4.427], [4.624, 7.906, 3.747], [5.653, 0.568, 4.828], [2.094, 9.451, 4.4], [1.927, 2.017, 3.625], [1.839, 4.193, 5.783], [2.66, 0.312, 9.551], [3.811, 2.849, 1.544], [3.924, 4.849, 6.965], [9.951, 8.529, 5.892], [0.23, 1.022, 5.881], [8.699, 2.24, 7.952], [4.219, 8.55, 0.587], [9.435, 3.167, 3.17], [6.448, 1.917, 2.499], [5.368, 7.993, 6.665], [6.487, 9.522, 2.258], [9.547, 8.205, 2.987], [7.603, 5.545, 3.398], [10.102, 10.094, 8.639], [2.889, 4.781, 3.458], [4.863, 0.354, 7.75], [8.161, 6.247, 5.855], [8.44, 4.434, 0.824], [1.028, 4.818, 1.344], [3.491, 5.922, 0.911], [6.695, 9.051, 9.252], [0.367, 6.258, 7.305], [5.327, 6.515, 9.01], [7.538, 8.442, 4.407], [5.918, 4.303, 1.996]]}}, "run_times": ["melt and quench on the learned potential PET-MAD-S 1.6 (with VASP's single points, to correct its pressure), 6 runs (99 to 101 atoms): 5,243 to 6,718 s each on 4 vCPUs (AMD EPYC, Intel Xeon).", "r²SCAN+rVV10 relaxation in VASP, 6 runs (99 to 101 atoms): 217 to 277 s each on 16 vCPUs (AMD EPYC).", "r²SCAN response to a field in VASP, 4 runs (101 atoms): 596 to 1,041 s each on 16 vCPUs (AMD EPYC).", "r²SCAN+rVV10 force constants in VASP, 4 runs (101 atoms): 514 to 866 s each on 16 vCPUs (AMD EPYC).", "r²SCAN+rVV10 elastic constants in VASP, 6 runs (99 to 101 atoms): 547 to 1,217 s each on 16 vCPUs (AMD EPYC, Intel Xeon).", "HSE06 levels in VASP, 4 runs (101 atoms): 83 to 197 s each on 16 vCPUs (AMD EPYC, Intel Xeon).", "r²SCAN optical spectrum in VASP, 4 runs (101 atoms): 398 to 662 s each on 16 vCPUs (AMD EPYC)."]}